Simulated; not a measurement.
{"step": "AlH3Br* + ZrBr3* → ZrHBr3* + AlH2Br*", "face": "D0₂₃-ZrAl₃(110)", "about": "Part of a network of reactions for the thermal atomic layer deposition of ZrAl3 on itself. The slab was cut from the crystal at rev-vdW-DF2's lattice (a = 4.007, c = 17.296 Å), and is 8.6 Å thick, with its lowest 57% of atoms held and Al outermost. In rev-vdW-DF2 it had the lowest surface energy of 26 endings of 5 low-index faces that aren't polar, each in its smallest cell, at chemical potentials midway between those of the film's equilibria with its two neighbouring solids. In rev-vdW-DF2's tests of this slab with Cl, CO and an adatom, a finer k-mesh than the energies' moved an energy of adsorption by up to 0.03 eV (1.9%), a wider cell (where the site was the same) by 0.01 eV (0.7%), and more held layers by 0.05 eV (3.6%), where the percentages are of those energies' mean size. The film is taken to be this form of the crystal, though it may grow in another, or be amorphous.", "method": "Plane-wave PAW DFT in our DFT code. rev-vdW-DF2 made the structures and vibrations, from starts that learned potentials proposed, and r²SCAN+rVV10, optB88-vdW and RPBE are single points on those structures. optB88-vdW is close kin to rev-vdW-DF2, so their agreement shows little, and RPBE has no dispersion, so it binds large fragments too weakly. A star marks what is adsorbed. Each fragment is alone in its cell on a clean face, where a film that grows is crowded and rough. Energies are electronic, with no zero-point energy unless they say so. The slab is Al66Zr18, with its lowest 48 atoms held, in a cell of 1.47 nm² by 25 Å, with a dipole correction. Its k-mesh is 2×2 shifted for structures and 3×3 shifted for energies, which are extrapolated from a Gaussian smearing of 0.2 eV. Each energy had a search for lower electronic states. rev-vdW-DF2's also tested for a magnet, and the other methods have spin only where it found one. Wavenumbers are with the slab held still, so by the reduced mass the stretch of a bond to one of its atoms is too low, by up to about half where that atom is much the lighter. Reactants and products are each at their lowest found, and apart, from runs that aren't among those timed here. Atoms count as bonded within 1.22 times the sum of their covalent radii plus 0.1 Å, and hollows of different stacking aren't told apart.", "search": "The learned potential PET-MAD began 18 scans and 40 guesses with the bonds half made, and refined the lowest, which it also tried at 24 other places. Another learned potential climbed from 32 copies of the lowest tops. DFT tried 2 of the lowest paths, and a lower one may exist. Moves between sites and conformers are taken to be faster than the step. One calculator jumped between all these structures, which is the likely cause of any warning on its trajectory's energy.", "known_errors": ["Against 15 barriers of small molecules on Ru, Rh, Ir and NiAl, derived from measurements (three are those of functionals that match molecular beams, one of them RPBE), the mean absolute error was 0.41 eV (46% of the mean size) in rev-vdW-DF2, 0.50 (55%) in r²SCAN+rVV10, 0.35 (39%) in optB88-vdW and 0.16 (18%) in RPBE. On average rev-vdW-DF2 put the 7 from the gas 0.56 eV (77%) too low, the 5 splittings on the surface 0.29 eV (31%) too low and the 3 recombinations 0.28 eV (22%) too high. In rev-vdW-DF2, 29 differences between them of over 0.2 eV (0.87 on average) were 58% off, and 86% had the right sign. So rev-vdW-DF2 missed our pass mark (0.2 eV and 25%, with differences under 50% off and 85% right in sign). RPBE met it. Trends between faces are barely tested. No measured case had a halogen, a precursor or a large ligand, or was on Mo or a silicide.", "In all 26 whole reactions that were checked against tabulated enthalpies (of metal halides, carbonyls and RuO₄), all four methods put the way from the gaseous precursor to the film too far uphill, by a mean 1.6 to 1.9 eV a molecule (47% to 57% of the mean size). Their spread doesn't show this error, and how it's shared among the steps is unknown.", "A random 162 steps were searched again on PET-MAD alone, about three times as hard and from another seed. In rev-vdW-DF2 its top was over 0.1 eV lower (about 14% of a typical barrier) in 24, and that much higher in 11. Only 10 of the lower ones were converged saddles that lead to the products, and those were at most 0.5 eV lower.", "As a test of the program alone, VASP made r²SCAN+rVV10 single points on the same structures for 1099 steps of smaller fragments without spin. Its barriers differed from our DFT code's by a mean 0.004 eV (0.6% of their mean size), and by at most 0.03."], "outcome": "The top is a saddle that was converged on DFT's forces, with a negative curvature along its mode. DFT relaxations from its two sides gave the structures before and after it. Those could stop at 0.05 eV/Å, so either may be a shelf and no true minimum.", "top_above_the_reactants_eV": {"rev-vdW-DF2": 0.15, "r²SCAN+rVV10": 0.09, "optB88-vdW": 0.14, "RPBE": 0.17, "range": "0.08 eV, 58% of their mean size (0.06 eV without RPBE)"}, "reaction_energy_eV": {"rev-vdW-DF2": -0.79, "r²SCAN+rVV10": -0.9, "optB88-vdW": -0.81, "RPBE": -0.81, "range": "0.11 eV, 13% of their mean size (0.11 eV without RPBE)", "signs": "agree"}, "rates": {"about": "By transition-state theory, at kT/h over the highest in free energy of the top and the two sides, with no tunnelling, diffusion or count of equivalent paths. Where two fragments meet, a constant is per site, and is to be multiplied by both coverages. The adsorbate's atoms vibrate harmonically on a rigid slab, with imaginary modes and those under 50 cm⁻¹ raised to that, which understates the entropy of what is loosely bound.", "°C": [200, 300, 400], "forward": {"rev-vdW-DF2_zero_point_change_to_the_top_eV": -0.04, "rev-vdW-DF2_prefactor_over_the_top_at_300_°C_per_s": "1.2e+13", "log10_rate_constant_per_s": {"rev-vdW-DF2": [11.8, 12.1, 12.3], "r²SCAN+rVV10": [12.5, 12.7, 12.8], "optB88-vdW": [12.0, 12.2, 12.4], "RPBE": [11.7, 12.0, 12.2], "range": [0.8, 0.7, 0.6], "range_without_RPBE": [0.7, 0.6, 0.5]}}, "backward": {"rev-vdW-DF2_zero_point_change_to_the_top_eV": -0.08, "rev-vdW-DF2_prefactor_over_the_top_at_300_°C_per_s": "1.8e+13", "log10_rate_constant_per_s": {"rev-vdW-DF2": [4.0, 5.6, 6.8], "r²SCAN+rVV10": [3.5, 5.3, 6.5], "optB88-vdW": [3.9, 5.6, 6.8], "RPBE": [3.6, 5.3, 6.6], "range": [0.5, 0.3, 0.3], "range_without_RPBE": [0.5, 0.3, 0.3]}}}, "in_rev-vdW-DF2": {"apart": {"AlH3Br*": "Al to 4 Al and 1 Zr; Br to 1 Al; H to 1 Al (×3)", "ZrBr3*": "Zr to 4 Al and 1 Zr; Br to 1 Al (×3)", "AlH2Br*": "Al to 2 Al and 1 Zr; H to 1 Al (×2)", "ZrHBr3*": "Zr to 4 Al and 1 Zr; Br to 1 Al (×3); H to 1 Al"}, "along_the_path": {"before": {"eV_against_the_top_on_the_structures_mesh": -0.07, "parting_Al1–H5_Å": 1.8, "forming_H5–Zr6_Å": 3.57, "bonded": "Al to 4 Al and 1 Zr; Br to 1 Al (×3); H to 1 Al (×3); Zr to 5 Al"}, "top": {"eV_against_the_top_on_the_structures_mesh": 0.0, "parting_Al1–H5_Å": 2.21, "forming_H5–Zr6_Å": 3.04, "bonded": "Al to 4 Al and 1 Zr; Br to 1 Al (×3); H to 1 Al (×3); Zr to 5 Al"}, "after": {"eV_against_the_top_on_the_structures_mesh": -0.69, "parting_Al1–H5_Å": 3.6, "forming_H5–Zr6_Å": 1.98, "bonded": "Al to 3 Al and 1 Zr; Br to 1 Al (×4); H to 1 Al (×3); Zr to 5 Al"}}, "at_the_top": {"bonds_to_the_slab_Å": {"Al1–Al(s)": [2.74, 2.75, 2.86, 2.96], "Al1–Zr(s)": [2.81], "Br2–Al(s)": [2.63], "H3–Al(s)": [1.89], "H4–Al(s)": [1.75], "H5–Al(s)": [1.69], "Zr6–Al(s)": [2.88, 2.93, 3.07, 3.13, 3.26], "Br7–Al(s)": [2.57], "Br8–Al(s)": [2.6]}, "own_bonds_Å": {"Al1–Br2": 2.49, "Al1–H3": 1.74, "Al1–H4": 1.82, "Zr6–Br7": 2.7, "Zr6–Br8": 2.67, "Zr6–Br9": 2.51}, "bader_charge_e": -2.19, "bader_charges_e": {"Al1": 1.35, "Br2": -0.78, "H3": -0.81, "H4": -0.82, "H5": -0.73, "Zr6": 1.54, "Br7": -0.69, "Br8": -0.68, "Br9": -0.56}, "work_function_eV": {"clean": 4.21, "with_it": 4.71}, "d_band_centre_of_the_bonded_atoms_when_clean_eV": 1.24, "largest_move_of_a_slab_atom_Å": 0.23, "wavenumbers_cm-1": "486i 28 36 42 46 59 61 63 80 83 99 115 116 186 195 207 239 258 296 561 647 684 790 1064 1256 1306 1455", "structure_Å": "Al1 0.00 0.00 1.20; Br2 -2.08 -0.02 2.56; H3 1.70 0.07 1.57; H4 0.17 -1.79 1.47; H5 -0.25 2.15 1.65; Zr6 -1.38 4.97 1.52; Br7 -1.65 7.51 2.39; Br8 1.05 4.93 2.63; Br9 -3.04 3.86 3.04; Zr(s) -0.25 0.22 -1.59; Al(s) -0.64 2.54 0.05; Al(s) -2.68 0.58 0.07; Al(s) 2.36 -0.24 -0.17; Al(s) 0.33 -2.35 -0.18; Al(s) -1.20 5.17 -1.35; Al(s) 1.31 4.70 0.05; Al(s) -1.85 7.72 -0.17; Al(s) -3.83 5.69 -0.29"}}, "run_times": ["a search for a fragment's poses with the learned potential PET-MAD (89 atoms): 268 s on 16 vCPUs (Intel Xeon).", "a search for a step's saddles with the learned potential PET-MAD (93 atoms): 1,827 s on 16 vCPUs (Intel Xeon).", "rev-vdW-DF2 search for a saddle and its ends in our DFT code, with the learned potential PET-MAD choosing the steps, 2 runs (93 atoms): 296 to 359 s each on 16 vCPUs (AMD EPYC).", "rev-vdW-DF2 relaxation of a slab in our DFT code (84 atoms): 34 s on 16 vCPUs (Intel Xeon).", "rev-vdW-DF2 single point on a slab in our DFT code, with a search for lower electronic states, 3 runs (84 to 93 atoms): 63 to 272 s each on 16 vCPUs (AMD EPYC, Intel Xeon).", "r²SCAN+rVV10 single point on a slab in our DFT code, with a search for lower electronic states, 2 runs (84 to 93 atoms): 99 to 151 s each on 16 vCPUs (AMD EPYC).", "optB88-vdW single point on a slab in our DFT code, with a search for lower electronic states, 2 runs (84 to 93 atoms): 33 to 56 s each on 16 vCPUs (AMD EPYC).", "RPBE single point on a slab in our DFT code, with a search for lower electronic states, 2 runs (84 to 93 atoms): 31 to 42 s each on 16 vCPUs (AMD EPYC, Intel Xeon).", "searches for saddles and their ends with a learned potential, and not DFT (93 atoms): 27 s on one shared H100.", "rev-vdW-DF2 force constants of an adsorbate by finite differences in our DFT code, 2 runs (93 atoms): 215 to 659 s each on 16 vCPUs (AMD EPYC, Intel Xeon)."]}